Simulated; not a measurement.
{"formula": "TaFeNiIr", "space_group": "Pmmm", "property": "plasma frequency and Fermi velocity", "method": {"name": "r²SCAN", "program": "The DFT code and BoltzTraP2 26.3.1", "known_error": "In our tests on 28 metals, its plasma frequencies missed the measured ones by 13% in the median and were mostly too high, most of all in the magnets Fe and FeSn, at 1.7 and 2.6 times the measured."}, "notes": ["BoltzTraP2 interpolated the bands from 588 irreducible k-points. The sums over the Fermi surface are at 300 K, without spin–orbit coupling. The plasma frequency is Drude's, unscreened. All electrons are taken to have one mean free path λ, which isn't calculated. Correlations that make electrons heavier are left out.", "These are the figures of the magnetic order that is given, and can change much with that order.", "The remaining notes are on the crystal's structure and ground state.", "r²SCAN puts the magnetic metals Cr, Fe and Co too low in energy beside many of their compounds, so one that has been made can seem unstable, most of all where that element is among its competing phases.", "r²SCAN can give a metal moments that are too large, or that the real one lacks, and can choose the wrong order."], "structure": {"cell": {"a": 3.74, "b": 3.779, "c": 3.773}, "sites": [["Ta", "1a", 0, 0, 0], ["Fe", "1f", 0.5, 0.5, 0], ["Ni", "1d", 0.5, 0, 0.5], ["Ir", "1g", 0, 0.5, 0.5]], "relaxed_in": "r²SCAN", "starting_structure": "a calculated one from the Alexandria database"}, "values": {"plasma_frequency_eV": 3.98, "rms_fermi_velocity_1e5_m_per_s": 4.68, "resistivity_times_mean_free_path_1e-16_ohm_m2": 16.0, "lowest_plasma_frequency_eV": 3.87, "highest_plasma_frequency_eV": 4.14, "resistivity_times_mean_free_path_along_best_axis_1e-16_ohm_m2": 14.2, "resistivity_times_mean_free_path_along_worst_axis_1e-16_ohm_m2": 17.1, "spin_polarisation_of_current_percent": -51}, "ground_state": {"method": "r²SCAN", "program": "dft", "energy_above_hull_meV_per_atom": 40, "magnetic_order": "ferromagnetic"}, "notes_on_the_results": {"notes": ["The plasma frequency is 4.14 eV along a, 3.91 along b and 3.87 along c, with a root mean square of 3.98.", "The resistivity times λ is 14.2 × 10⁻¹⁶ Ω m² along a, 17.0 along c and 17.1 along b, with a harmonic mean of 16.0.", "The mean plasma frequency is 1.97 eV for the majority spin and 3.45 eV for the minority spin, which add in squares. In these sums the two spins have 0.06 and 0.31 states per eV and atom, with root-mean-square velocities of 5.82 and 4.43 × 10⁵ m/s. With one relaxation time, the current's spin polarisation is 51%, in favour of the minority spin."]}, "run_times": {"this_property": ["r²SCAN single point with band energies, 3 runs (4 atoms, 4,056 k-points, spin-polarised): from 14 s (bands at 320 k-points) to 18 s (bands at 225 k-points) on 16 vCPUs (AMD EPYC), summing to 49 s.", "BoltzTraP2, band interpolation and Boltzmann transport, 2 runs (4 atoms, 11 bands): 12 s (225 irreducible k-points) and 13 s (588 irreducible k-points) on 4 vCPUs (AMD EPYC).", "Together these used 15 vCPU-minutes."]}}